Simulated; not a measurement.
{"formula": "Ca2MgWO6", "space_group": "P2_1/c", "property": "point defect", "of": {"defect": "Li on Mg's site"}, "method": {"name": "HSE06 supercell at one k-point, with the atoms held where r²SCAN left them after a search in PBEsol, and corrected for its size", "program": "VASP 6.6.1, with our DFT code for the band gap and the permittivities, and pydefect 0.10.1 for the correction", "known_error": "Only two deep acceptors' levels were checked, which were 0.06 and 0.13 eV deeper than measured; it binds localised holes less deeply than our study in r²SCAN, by up to 2 eV in the widest gaps."}, "notes": ["Charges from +3 to −1 were calculated, in a supercell of 80 atoms whose images lie 10.8 Å apart. There, at one mean-value k-point, away from Γ, VASP relaxed 21 defect structures with PBEsol, and then, with r²SCAN, the best at each charge that the defect held. A relaxation stops, often at its first step in the second functional, once it is predicted to gain under 4 meV more in the first or 8 meV in the second, and that gain is counted. One that runs out of steps may have up to 50 meV left. The size correction (after Kumagai and Oba) uses a static permittivity of 18 to 21 by axis.", "This Li has no valence electron left to give once the defect's charge is −1, so at +3 the further holes are on the host's atoms. Only the nearest neighbours are listed, so longer bonds may be left out.", "In such a compound of W, HSE06's gap may be too wide as well as too narrow, and the levels' depths err with it.", "The remaining notes are on the crystal's structure and ground state.", "In a wide-gap oxide of Ti, V, Nb, Ta, Mo or W, the gap in r²SCAN is typically 0 to 15% below the measured edge of absorption, by our tests."], "caution": "Some of these results are doubtful; see the notes after them.", "values": {"host_band_gap_eV": 4.85, "stable_charges": [3, -1], "transition_levels": [{"charges": "+3/-1", "above_valence_band_eV": 1.26, "below_conduction_band_eV": 3.59}]}, "structure": {"cell": {"a": 5.402, "b": 5.556, "c": 9.396, "beta": 124.95}, "sites": [["Ca", "4e", 0.2362, 0.0509, 0.7478], ["Mg", "2a", 0, 0, 0], ["W", "2d", 0.5, 0, 0.5], ["O", "4e", 0.17, 0.1953, 0.4563], ["O", "4e", 0.2589, 0.7162, 0.4509], ["O", "4e", 0.3483, 0.0276, 0.2595]], "relaxed_in": "r²SCAN", "starting_structure": "a measured one from the Crystallography Open Database"}, "ground_state": {"method": "r²SCAN", "program": "our DFT code", "energy_above_hull_meV_per_atom": 0, "magnetic_order": "none"}, "notes_on_the_results": {"notes": ["VASP then ran HSE06 on five of the defect's structures and on the perfect cell, with the atoms held. Those are the states that were stable in r²SCAN or might become so, and the hybrid hasn't tested any other charge. The valence-band top is the perfect cell's highest level, moved by r²SCAN's step from its k-point to the true top, and the gap of 4.8 eV is HSE06's by our DFT code. These values leave out spin–orbit coupling, which narrows the ground state's gap by 0.08 eV.", "As the Fermi level rises through the gap, the defect's charge goes from +3 to −1. (+3/−1) lies 1.26 eV above the valence-band top and 3.59 eV below the conduction-band bottom. It takes more than one electron at once (negative U), and there the charge +2 lies 0.34 eV higher, +1 lies 0.18 eV higher and 0 lies 0.36 eV higher.", "Counting from the valence-band top, the study from r²SCAN's energies, in the same gap, has (+3/0) at 1.12 eV; (0/−1) at 1.16 eV. That study's energy at a charge of 0 isn't plain r²SCAN's, whose self-interaction tends to spread a carrier. The trapped hole's energy is taken from its orbital, as calculated in the same structure without that carrier.", "At a charge of −1, it has 6 O at 2.09 to 2.14 Å, where Mg had 6 O at 2.07 Å. At a charge of +3, it has 5 O at 1.83 to 2.26 Å, where Mg had 6 O at 2.07 Å (of which 1 O is now 2.41 Å away), and lies 0.6 Å off the site, and one O atom has moved 1.8 Å off its site, and two O have formed a bond of 1.48 Å.", "At a charge of +2, HSE06 leaves a force of 2.3 eV/Å, net of any in the perfect cell, on an atom of a localised state that misses being stable by 0.34 eV, so that state might gain up to some tenths of an eV by relaxing. With self-interaction taken out, the study in r²SCAN traps a hole 1.16 eV from the valence-band top, at a charge of 0. Methods can differ by half an eV or more on such a carrier, even on one structure."]}, "run_times": {"this_property": ["Our DFT code, r²SCAN single point (20 atoms, 36 k-points): 10 s on 4 vCPUs (AMD EPYC).", "Our DFT code, HSE06 single point with band energies (20 atoms, 24 k-points, bands at 4 k-points): 66 s on 16 vCPUs (AMD EPYC).", "Our DFT code, r²SCAN single point with band energies (20 atoms, 90 k-points, bands at 4 k-points): 12 s on 4 vCPUs (AMD EPYC).", "Our DFT code, r²SCAN DFPT Γ-point phonons, permittivity and Born charges with their ground state (20 atoms, 36 k-points, further k-points of its own for the field's response): 56 s on 16 vCPUs (AMD EPYC).", "pydefect, finite-size charge corrections, 33 runs: 2 to 5 s each on 4 vCPUs, summing to 94 s.", "Its runs, timed or not, include those on the perfect crystal, and the semilocal search for the defect's structures."]}}